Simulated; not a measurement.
{"formula": "Cs3Tm2BiTe6", "space_group": "C2/m", "property": "orbital make-up of the electronic states", "method": {"name": "r²SCAN+rVV10, with Löwdin's projections of the states", "program": "our DFT code", "known_error": "In our tests on 61 crystals, our DFT code and VASP agreed within 0.05 eV on a centre and 1 point on a share nine times in ten, but another choice of orbitals often changes a share by 10 to 60% of itself, and typically moves a centre by 0.1 eV, or by 0.3 for an early metal's d and 0.7 for a metal's p."}, "notes": ["Our DFT code projects the states on free atoms' orbitals, made orthogonal by Löwdin's method, and our own script averages over energy, so counts and shares are approximate.", "A shell's centre is the mean energy of the middle 80% of its filled states, over all its element's atoms, and its marks are the means around their 10% and 90% points. Its count includes its share of the bonds, so a formally empty shell has one too.", "Energies are from the valence-band top, and states are counted down to −17 eV. A shell may have gaps between its marks, so its centre is a mean and needn't be a level. Weight in a distant band can pull a mark far out, and the centre too.", "The shares of the highest filled and the lowest empty state are means over any states that are degenerate with them. Those within 0.3 eV can differ, since a flatter band nearby can outweigh that state.", "The rest of the states lies in shells that aren't named, such as most elements' outer s, or in no orbital, as between the atoms. At the lowest empty state it is so large that the named shells are a poor description. Most metals' empty p shells aren't projected on, so their neighbours' counts and shares take in part of that weight.", "The empty d shell of Cs isn't projected on, so the other atoms' shares take in part of that weight.", "The d shell of Tm is wide enough to take in part of the neighbours' states, so its weight in the filled states can be too high.", "These states are calculated without spin–orbit coupling, which would split Bi 6p, Cs 5p and Te 5p.", "The remaining notes are on the crystal's structure and ground state.", "Tm is calculated as trivalent, with its 4f electrons held in the core, so their moment and levels are left out. Its PAW file is pslibrary's, regenerated with an added f projector that was set by agreement with VASP.", "Tm's empty 4f level may really lie below the conduction band, and narrow the gap.", "Without spin–orbit coupling, the gap in r²SCAN+rVV10 of a compound of Pb, Bi or Po can be far wider than the real one, as it is in PbTe and Bi₂Te₃.", "With spin–orbit coupling a gap in r²SCAN+rVV10 is usually too narrow, so it needn't be nearer the real one than the gap without.", "The ground state's values with spin–orbit coupling are our DFT code's without it, plus the changes that VASP finds in r²SCAN, since our DFT code can't add it with our PAW files that hold 4f electrons in the core."], "caution": "The crystal's structure or ground state is in some doubt; see the notes after the results.", "structure": {"cell": {"a": 7.798, "b": 13.504, "c": 9.203, "beta": 106.39}, "sites": [["Cs", "2a", 0, 0, 0], ["Cs", "4g", 0, 0.3362, 0], ["Tm", "4h", 0, 0.167, 0.5], ["Bi", "2d", 0, 0.5, 0.5], ["Te", "4i", 0.2214, 0, 0.6893], ["Te", "8j", 0.2343, 0.3293, 0.6905]], "relaxed_in": "r²SCAN+rVV10", "starting_structure": "a calculated one from the Alexandria database"}, "values": {"filled_shells": {"Cs 5p": {"electrons_per_atom": 6.0, "centre_eV": -8.59, "lower_mark_eV": -9.1, "upper_mark_eV": -8.3}, "Tm 5d": {"electrons_per_atom": 1.8, "centre_eV": null, "lower_mark_eV": null, "upper_mark_eV": -0.7}, "Bi 6s": {"electrons_per_atom": 2.0, "centre_eV": -10.26, "lower_mark_eV": -11.8, "upper_mark_eV": -3.9}, "Bi 6p": {"electrons_per_atom": 2.4, "centre_eV": null, "lower_mark_eV": null, "upper_mark_eV": -1.6}, "Te 5s": {"electrons_per_atom": 1.8, "centre_eV": -9.96, "lower_mark_eV": -10.7, "upper_mark_eV": -8.2}, "Te 5p": {"electrons_per_atom": 4.8, "centre_eV": -1.42, "lower_mark_eV": -3.0, "upper_mark_eV": -0.4}}, "shares_within_0.3_eV_of_the_valence_band_top_percent": {"Te 5p": 91, "Tm 5d": 3, "Bi 6s": 2, "Bi 6p": 1, "the rest": 3}, "shares_within_0.3_eV_of_the_conduction_band_bottom_percent": {"Tm 5d": 51, "Bi 6p": 8, "Te 5p": 6, "Te 5s": 1, "the rest": 35}, "shares_of_the_highest_filled_state_percent": {"Te 5p": 91, "Bi 6s": 4, "Tm 5d": 2, "Bi 6p": 1, "the rest": 3}, "shares_of_the_lowest_empty_state_percent": {"Tm 5d": 50, "Te 5p": 5, "the rest": 45}}, "ground_state": {"method": "r²SCAN+rVV10", "program": "our DFT code", "energy_above_hull_meV_per_atom": 3, "magnetic_order_without_4f_moments": "none"}, "notes_on_the_results": {"notes": ["Part of Tm 5d lies far down, among the s bands, which pull its lower mark down to −9.3 eV, and can pull its centre too, which comes out at −2.30 eV, so neither is given as a value.", "Part of Bi 6p lies far down, among the s bands, which pull its lower mark down to −8.5 eV, and can pull its centre too, which comes out at −3.19 eV, so neither is given as a value.", "The highest energy at which Cs 5p holds most of the states is −8.18 eV, and the next band begins 4.95 eV above that.", "The remaining notes are on the crystal's structure and ground state.", "The ground state's band edges weren't searched for again with spin–orbit coupling, so its gap with that may be too wide."]}, "run_times": {"this_property": ["Our DFT code, r²SCAN+rVV10 single point with density of states (12 atoms, 48 k-points, 567-point k-mesh for the density of states): 3.5 min on 16 vCPUs (Intel Xeon)."]}}